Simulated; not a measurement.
{"formula": "Cs2TlPaBr8", "space_group": "P2/m", "property": "orbital make-up of the electronic states", "method": {"name": "r²SCAN+rVV10, with Löwdin's projections of the states", "program": "our DFT code", "known_error": "In our tests on 61 crystals, our DFT code and VASP agreed within 0.05 eV on a centre and 1 point on a share nine times in ten, but another choice of orbitals often changes a share by 10 to 60% of itself, and typically moves a centre by 0.1 eV, or by 0.3 for an early metal's d and 0.7 for a metal's p."}, "notes": ["Our DFT code projects the states on free atoms' orbitals, made orthogonal by Löwdin's method, and our own script averages over energy, so counts and shares are approximate.", "A shell's centre is the mean energy of the middle 80% of its filled states, over all its element's atoms, and its marks are the means around their 10% and 90% points. Its count includes its share of the bonds, so a formally empty shell has one too.", "Energies are from the valence-band top, and states are counted down to −12 eV, or −17 for Cs 5p, Tl 6s, Tl 6p, Pa 6d and Br 4p. A shell may have gaps between its marks, so its centre is a mean and needn't be a level. Weight in a distant band can pull a mark far out, and the centre too.", "In reality the 5f states of Pa are much changed by spin–orbit coupling and by correlation, which are left out, so their figures are only a rough guide.", "The shares of the highest filled and the lowest empty state are means over any states that are degenerate with them. Those within 0.3 eV can differ, since a flatter band nearby can outweigh that state.", "The rest of the states lies in shells that aren't named, such as most elements' outer s, or in no orbital, as between the atoms. Most metals' empty p shells aren't projected on, so their neighbours' counts and shares take in part of that weight.", "The empty d shell of Cs isn't projected on, so the other atoms' shares take in part of that weight.", "The d shell of Pa is wide enough to take in part of the neighbours' states, so its weight in the filled states can be too high.", "These states are calculated without spin–orbit coupling, which would split Br 4p, Cs 5p and Tl 6p.", "The remaining notes are on the crystal's structure and ground state.", "Few compounds of Pa have been made, so a missing competing phase is likelier than usual.", "Where empty 5f levels set the gap, that in r²SCAN+rVV10 can be far narrower than a hybrid functional's, and we haven't tested it against measurement.", "With spin–orbit coupling a gap in r²SCAN+rVV10 is usually too narrow, so it needn't be nearer the real one than the gap without."], "values": {"filled_shells": {"Cs 5p": {"electrons_per_atom": 6.0, "centre_eV": -7.6, "lower_mark_eV": -7.7, "upper_mark_eV": -7.5}, "Tl 6s": {"electrons_per_atom": 2.0, "centre_eV": -3.66, "lower_mark_eV": -4.7, "upper_mark_eV": -0.3}, "Tl 6p": {"electrons_per_atom": 0.8, "centre_eV": null, "lower_mark_eV": null, "upper_mark_eV": -0.9}, "Pa 6d": {"electrons_per_atom": 2.6, "centre_eV": null, "lower_mark_eV": null, "upper_mark_eV": -2.9}, "Pa 5f": {"electrons_per_atom": 1.6, "centre_eV": -2.48, "lower_mark_eV": -2.9, "upper_mark_eV": -1.8}, "Br 4p": {"electrons_per_atom": 5.3, "centre_eV": -2.27, "lower_mark_eV": -3.9, "upper_mark_eV": -0.5}}, "shares_within_0.3_eV_of_the_valence_band_top_percent": {"Br 4p": 78, "Tl 6s": 16, "Pa 5f": 1, "Pa 6d": 1, "the rest": 4}, "shares_within_0.3_eV_of_the_conduction_band_bottom_percent": {"Pa 5f": 94, "Br 4p": 5, "the rest": 1}, "shares_of_the_highest_filled_state_percent": {"Br 4p": 79, "Tl 6s": 16, "Pa 5f": 2, "the rest": 3}, "shares_of_the_lowest_empty_state_percent": {"Pa 5f": 100}}, "structure": {"cell": {"a": 6.182, "b": 9.6, "c": 8.79, "beta": 84.83}, "sites": [["Cs", "2i", 0, 0.2458, 0], ["Tl", "1g", 0.5, 0, 0.5], ["Pa", "1h", 0.5, 0.5, 0.5], ["Br", "2m", 0.2189, 0, 0.2227], ["Br", "2n", 0.3165, 0.5, 0.2282], ["Br", "4o", 0.2287, 0.297, 0.6116]], "relaxed_in": "r²SCAN+rVV10", "starting_structure": "a calculated one from the Alexandria database"}, "ground_state": {"method": "r²SCAN+rVV10", "program": "our DFT code", "energy_above_hull_meV_per_atom": 131, "magnetic_order": "none"}, "notes_on_the_results": {"notes": ["Part of Tl 6p lies far down, among the s bands, which pull its lower mark down to −13.9 eV, and can pull its centre too, which comes out at −3.94 eV, so neither is given as a value.", "Part of Pa 6d lies far down, among the s bands, which pull its lower mark down to −15.1 eV, and can pull its centre too, which comes out at −5.31 eV, so neither is given as a value.", "The highest energy at which Cs 5p holds most of the states is −7.49 eV, and the next band begins 2.70 eV above that."]}, "run_times": {"this_property": ["Our DFT code, r²SCAN+rVV10 single point with density of states (12 atoms, 60 k-points, 378-point k-mesh for the density of states): 40 s on 16 vCPUs (Intel Xeon)."]}}